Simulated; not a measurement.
{"formula": "TlAlSiO4", "space_group": "Pnma", "property": "effective masses", "method": {"name": "r²SCAN without spin–orbit coupling or phonons, as the bare bands' conductivity masses, averaged over each edge's carriers at 300 K", "program": "The DFT code and BoltzTraP2 26.3.1"}, "notes": ["A carrier's mass is the harmonic mean over directions.", "The distance to the next band is the least at one k-point, among the states within 0.1 eV of the edge.", "Spin–orbit coupling on its heavy atoms can change the masses markedly.", "Coordinates of k are in the reciprocal axes of the conventional cell.", "The remaining notes are on the crystal's structure and ground state.", "The gap in r²SCAN is typically 20 to 30% too narrow, by our tests.", "With spin–orbit coupling a gap in r²SCAN is usually too narrow, so it needn't be nearer the real one than the gap without."], "caution": "Some of these results are doubtful; see the notes after them.", "structure": {"cell": {"a": 8.198, "b": 5.408, "c": 9.51}, "sites": [["Tl", "4c", 0.009, 0.25, 0.1834], ["Al", "4c", 0.3079, 0.25, 0.9124], ["Si", "4c", 0.2087, 0.25, 0.5731], ["O", "4c", 0.0148, 0.25, 0.562], ["O", "4c", 0.269, 0.25, 0.734], ["O", "8d", 0.2146, 0.5075, 0.9932]], "relaxed_in": "r²SCAN", "starting_structure": "a measured one from the Crystallography Open Database"}, "values": {"electron_mass_mₑ": 0.54, "electron_masses_by_direction_mₑ": {"along a": 0.43, "along c": 0.59, "along b": 0.62}, "electron_density_of_states_mass_mₑ": 0.53, "effective_density_of_conduction_states_at_300_K_per_cm3": 9.8e+18, "conduction_bottom_at": "Γ", "distance_to_the_next_conduction_band_eV": 0.89, "hole_mass_mₑ": 4.1, "hole_masses_by_direction_mₑ": {"along a": 2.7, "along c": 4.7, "along b": 6.7}, "hole_density_of_states_mass_mₑ": 6.9, "effective_density_of_valence_states_at_300_K_per_cm3": 4.6e+20, "valence_top_at": "zone-boundary point k = (0, 0.5, 0.5)", "distance_to_the_next_valence_band_eV": 0.0}, "ground_state": {"method": "r²SCAN", "program": "dft", "energy_above_hull_meV_per_atom": 0, "magnetic_order": "none"}, "notes_on_the_results": {"notes": ["Two bands meet at the valence top.", "The remaining notes are on the crystal's structure and ground state.", "The crystal's relaxation began in space group P2_1/c with 28 atoms in the primitive cell, and ended within 0.03 Å of the higher symmetry of space group Pnma.", "Learned potentials relaxed some other structures of this formula and put them higher, and DFT didn't calculate them, so one may still be lower."], "on_the_method": {"known_error": "We have no test on bands as narrow as its holes', whose masses depend strongly on the functional, and whose real carriers often hop as small polarons."}}, "run_times": {"this_property": ["r²SCAN single point with band energies, 6 runs (28 atoms, 24 k-points): from 12 s (bands at 35 k-points) to 31 s (bands at 320 k-points) on 16 vCPUs (AMD EPYC), summing to 2.2 min.", "BoltzTraP2, band interpolation and Boltzmann transport (28 atoms, 13 bands, 593 irreducible k-points): 22 s on 4 vCPUs (AMD EPYC).", "Together these used 37 vCPU-minutes."]}}